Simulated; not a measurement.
{"formula": "VBO4", "space_group": "I-4", "property": "refractive index and optical absorption", "method": {"name": "r²SCAN by independent particles, moved to HSE06's gap, without excitons, local fields, phonons or spin–orbit coupling", "program": "dft", "known_error": "In our tests on 54 crystals with direct gaps over 1.2 eV, it missed the refractive index measured below the gap by 3% on average, while Abbe numbers were about a quarter too high, and absorption near the edge was often only half the measured."}, "notes": ["The onsets share the error of HSE06's gap. In our tests on 35 oxides of early transition metals to which it gave over 4 eV, HSE06's gap was always wider than the measured one, mostly an edge of absorption, by 1.0 eV on average.", "The remaining notes are on the crystal's structure and ground state.", "In our tests on thirteen oxides of pentavalent V, the gap in r²SCAN was from 13% narrower than the measured one to 30% wider, and more often wider."], "caution": "The crystal's structure or ground state is in some doubt; see the notes after the results.", "values": {"refractive_index_at_long_wavelengths": 1.89, "electronic_permittivity": 3.57, "refractive_index_at_589_nm": 1.95, "refractive_index_at_589_nm_by_polarisation": {"across c": 1.96, "along c": 1.94}, "birefringence_at_long_wavelengths": 0.008, "birefringence_at_589_nm": 0.011, "abbe_number": 20, "onset_of_direct_absorption_at_1_per_μm_eV": 4.5, "onset_above_band_gap_eV": 0.0, "onset_of_direct_absorption_at_10_per_μm_eV": 4.63, "direct_absorption_at_589_nm_per_μm": 0, "efficiency_of_an_ideal_solar_cell_0.5_μm_thick_by_direct_absorption_percent": 0.0}, "structure": {"cell": {"a": 4.823, "c": 7.226}, "sites": [["V", "2a", 0, 0, 0], ["B", "2c", 0, 0.5, 0.25], ["O", "8g", 0.0997, 0.2727, 0.1342]], "relaxed_in": "r²SCAN", "starting_structure": "a calculated one from the Materials Project"}, "ground_state": {"method": "r²SCAN", "program": "dft", "energy_above_hull_meV_per_atom": 15, "magnetic_order": "none"}, "notes_on_the_results": {"notes": ["Every transition is moved up by 1.19 eV, which makes the least direct gap 4.50 eV, as in HSE06. That is also its band gap.", "The transition across r²SCAN's least direct gap, at Γ, is weak: its Kane energy 2|p|²/m is 0.69 eV, as a mean over polarisations (1.0 across c and 0.00 along c). That is summed over the 2 transitions within about 0.03 eV of the lowest. The first transition at that point whose mean Kane energy is 1 eV or more lies 2.19 eV higher.", "Some polarisation reaches 1 per μm at 4.50 eV, and at 4.59 eV all of them do, a spread of 0.09 eV. By axis, it is first reached at 4.50 eV across c and 4.59 eV along c.", "Up to 11 eV, the mean ε₂, smoothed, has peaks of 5.4 at 5.3 eV, 7.8 at 6.7 eV and 1.9 at 8.8 eV.", "The remaining notes are on the crystal's structure and ground state.", "Learned potentials relaxed some other structures of this formula and put them higher, and DFT didn't calculate them, so one may still be lower."]}, "run_times": {"this_property": ["HSE06 single point with band energies (6 atoms, 4×4×4 k-mesh, bands at 1 k-point): 7 s on 16 vCPUs (AMD EPYC 9R45).", "r²SCAN single point with independent-particle optics, 2 runs (6 atoms, 6×6×6 k-mesh): 6 s (1 k-point for the optics, 16 empty bands) and 28 s (24 empty bands) on 4 vCPUs (AMD EPYC).", "Together these used 4.1 vCPU-minutes."]}}